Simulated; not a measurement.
{"formula": "Li4MgTeO6", "space_group": "C2", "property": "Bader charges", "method": {"name": "r²SCAN, with Bader's analysis of the density", "program": "our DFT code", "known_error": "In our tests on over 100 crystals, our DFT code's and VASP's mean charges of an element differed by 0.01 e in the median, and by about 0.3 e at most, in perchlorates, where our DFT code's match a calculation with all the electrons."}, "notes": ["A Bader charge is not an oxidation state: in a salt it's usually smaller, and in an alloy it also counts how the atoms share the space.", "Our own script averages the atoms' charges, and gives any maximum of the density on a bond between two like atoms of a non-metal or metalloid to those atoms.", "The values leave out spin–orbit coupling.", "The remaining notes are on the crystal's structure and ground state.", "The gap in r²SCAN is typically 20 to 30% too narrow, by our tests."], "values": {"mean_charges_e": {"Li": 0.9, "Mg": 1.75, "Te": 3.38, "O": -1.46}, "mean_basin_volumes_Å3": {"Li": 3.0, "Mg": 4.4, "Te": 8.3, "O": 14.3}}, "structure": {"cell": {"a": 5.16, "b": 8.888, "c": 5.129, "beta": 110.13}, "sites": [["Li", "2a", 0, 0, 0], ["Li", "2a", 0, 0.3222, 0], ["Li", "2a", 0, 0.6575, 0], ["Li", "2b", 0, 0.16, 0.5], ["Mg", "2b", 0, 0.8276, 0.5], ["Te", "2b", 0, 0.4935, 0.5], ["O", "4c", 0.2242, 0.6504, 0.7333], ["O", "4c", 0.2312, 0.4902, 0.2751], ["O", "4c", 0.2381, 0.342, 0.7323]], "relaxed_in": "r²SCAN", "starting_structure": "a calculated one from the Open Quantum Materials Database"}, "ground_state": {"method": "r²SCAN", "program": "our DFT code", "energy_above_hull_meV_per_atom": 0, "magnetic_order": "none"}, "run_times": {"this_property": ["Our DFT code, r²SCAN single point with Bader charges (12 atoms, 392 k-points): 16 s on 4 vCPUs (AMD EPYC)."]}}